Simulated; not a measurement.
{"formula": "TlCr5Se8", "space_group": "C2/m", "property": "relaxed structure and ground state", "method": {"name": "PBE+D3", "program": "dft", "in_general": "The crystal is relaxed with density functional theory in a plane-wave PAW code, using PBE+D3, with spin. That is PBE, a GGA functional, with the D3(BJ) correction for dispersion forces. DFT starts from a learned potential's guess (PET-MAD or PET-OMat) where that lies near the starting structure, and from the starting structure too where the guess goes far. A few collinear magnetic orders are tried wherever a moment survives, and the relaxation keeps the starting symmetry unless such an order lowers it. All this is at 0 K, for perfectly ordered crystals, without zero-point energy, spin–orbit coupling or a Hubbard U.", "caveats": ["Spin–orbit coupling, which is left out, may narrow or close this gap. In our tests on 202 insulators with thallium, pooled over methods from PBE and r²SCAN to hybrids and G₀W₀, it took 0.15 eV off the gap in the median, and up to 1.0."]}, "caution": "Some of these results are doubtful; see the notes after them.", "structure": {"cell": {"a": 18.39, "b": 3.653, "c": 9.023, "beta": 104.07}, "sites": [["Tl", "2a", 0, 0, 0], ["Cr", "2d", 0, 0.5, 0.5], ["Cr", "4i", 0.1558, 0, 0.4821], ["Cr", "4i", 0.2055, 0, 0.8316], ["Se", "4i", 0.0713, 0, 0.6634], ["Se", "4i", 0.2595, 0, 0.3416], ["Se", "4i", 0.3304, 0, 0.0114], ["Se", "4i", 0.4128, 0, 0.6754]], "relaxed_in": "PBE+D3", "starting_structure": "a measured one from the Crystallography Open Database", "before_relaxation": {"space_group": "C2/m", "cell": {"a": 18.699, "b": 3.594, "c": 8.942, "beta": 104.7}, "sites": [["Tl", "2a", 0, 0, 0], ["Cr", "2d", 0, 0.5, 0.5], ["Cr", "4i", 0.1571, 0, 0.4819], ["Cr", "4i", 0.2046, 0, 0.8336], ["Se", "4i", 0.0738, 0, 0.6613], ["Se", "4i", 0.2604, 0, 0.3425], ["Se", "4i", 0.3319, 0, 0.007], ["Se", "4i", 0.415, 0, 0.6789]]}}, "values": {"volume_Å3_per_atom": 21.0, "density_g_per_cm3": 6.19, "formation_energy_eV_per_atom": -0.607, "band_gap_eV": 0.16, "least_direct_gap_eV": 0.53, "magnetic_order": "antiferromagnetic", "net_spin_moment_μB_per_formula_unit": 0.0, "largest_atomic_spin_moment_μB": 2.71}, "measured": ["Measured at an unlisted temperature: a = 18.699 Å, b = 3.594 Å, c = 8.942 Å and β = 104.70° (Klepp and Boller, Journal of Solid State Chemistry 48, 388, 1983; COD 1536714). The relaxed volume is 1.1% larger. In the measured cell, the relaxed fractional coordinates put every atom within 0.06 Å of its measured place."], "notes_on_the_results": {"notes": ["Relaxed TlCr₅Se₈: space group C2/m, 14 atoms in the primitive cell, 21.00 Å³ per atom, 6.19 g/cm³", "Neighbours: Tl has 10 Se (4 at 3.49, 2 at 3.59 and 4 at 3.64 Å) and 2 Tl at 3.65 Å. Cr1 has 6 Se at 2.51 Å [CrSe₆ octahedron, angles 86 to 94°]. Cr2 and Cr3 have 6 Se at 2.46 to 2.66 Å and 1 Cr at 3.06 Å [CrSe₆ octahedron, angles 84 to 96°]. Se1 has 4 Cr (2 at 2.51, 1 at 2.52 and 1 at 2.56 Å) and 1 Tl at 3.59 Å. Se2 has 5 Cr (1 at 2.53, 2 at 2.59 and 2 at 2.66 Å). Se3 and Se4 have 3 Cr at 2.46 to 2.51 Å and 2 Tl at 3.49 to 3.64 Å.", "Formation energy: −0.607 eV per atom, from hcp Tl (space group P6_3/mmc), antiferromagnetic bcc Cr (space group Im-3m) and trigonal Se (space group P3_121).", "D3's coefficients for Cr aren't steady in this crystal. As its lengths go from 85% to 102%, their change moves D3's energy by 153 meV per atom, by the program s-dftd3. In our tests of HSE06+D3, crystals in which it moved by over 8 meV per atom typically came out 2% larger in volume than in r²SCAN+rVV10, and others 3% smaller. So this cell and its energy may be false.", "Magnetism: antiferromagnetic, with no net moment. Spins are opposed in all of the Cr2–Cr3 pairs at 3.06 Å and in all of the Cr1–Cr2 pairs at 3.44 Å. The moments within atomic spheres, whose radii are about 0.4 of each atom's shortest bond and so grow with it, are Cr1 ±2.59, Cr2 ±2.61, Cr3 ±2.71, Se3 ±0.10 μB.", "This is the lowest state found from 32 collinear starts. On the structure relaxed from parallel spins, rougher runs with fewer k-points give the states these energies in meV per Cr, by the share of pairs that are opposed: this order (all of Cr2–Cr3 at 3.10 Å, all of Cr1–Cr2 at 3.51 Å, all of Cr2–Cr2 at 3.80 Å, none of Cr1–Cr3 at 4.59 Å and all of Cr2–Cr3 at 4.78 Å), −9.6; all of Cr2–Cr3 at 3.10 Å, none of Cr1–Cr2 at 3.51 Å, all of Cr2–Cr2 at 3.80 Å, all of Cr1–Cr3 at 4.59 Å and all of Cr2–Cr3 at 4.78 Å, −7.0; all of Cr2–Cr3 at 3.10 Å, half of Cr1–Cr2 at 3.51 Å, all of Cr2–Cr2 at 3.80 Å, half of Cr1–Cr3 at 4.59 Å and all of Cr2–Cr3 at 4.78 Å, −6.7; parallel, 0. With each relaxed and with the full k-points, this state lies 23 meV per Cr below parallel spins. The list leaves out further states, from −6.6 up.", "This order ends lower than in the list, after a relaxation that strains the crystal by up to 1.2% and shifts atoms by up to 0.08 Å.", "Band gap (PBE+D3): 0.16 eV, indirect. The least direct gap is 0.53 eV. That is in the zone of the magnetic cell, which is twice as large as the crystal's primitive cell and folds its bands. Spin–orbit coupling, which is left out, may narrow or close this gap. In our tests on 202 insulators with thallium, pooled over methods from PBE and r²SCAN to hybrids and G₀W₀, it took 0.15 eV off the gap in the median, and up to 1.0."], "on_the_method": {"caveats": ["D3's coefficients for Cr aren't steady in this crystal. As its lengths go from 85% to 102%, their change moves D3's energy by 153 meV per atom, by the program s-dftd3. In our tests of HSE06+D3, crystals in which it moved by over 8 meV per atom typically came out 2% larger in volume than in r²SCAN+rVV10, and others 3% smaller. So this cell and its energy may be false.", "D3's coefficients change steeply with this crystal's size, which may have given it a false cell, energy, modulus or magnetic order."]}}, "run_times": {"this_calculation": ["PBE+D3 single point, 2 runs (14 atoms): 11 s (120 k-points, light settings) and 15 s (40 k-points, spin-polarised) on 4 vCPUs (AMD EPYC).", "PBE+D3 single point, 32 runs (spin-polarised, light settings): from 6 s (14 atoms, 120 k-points) to 28 s (28 atoms, 60 k-points) on 16 vCPUs, summing to 7.8 min.", "PBE+D3 relaxation, 14 runs (spin-polarised): from 20 s (14 atoms, 80 k-points, 7 steps) to 2.0 min (28 atoms, 36 k-points, 7 steps) on 16 vCPUs, summing to 11 min.", "PBE+D3 single point with band energies, 2 runs (28 atoms, 80 k-points, spin-polarised): 26 s (bands at 28 k-points) and 96 s (bands at 99 k-points) on 16 vCPUs.", "s-dftd3, D3 dispersion energies at several volumes (14 atoms): 1 s on 4 vCPUs (AMD EPYC).", "Together these used 5.5 vCPU-hours."]}}